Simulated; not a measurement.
{"formula": "Sr2Mg2Ni15", "space_group": "R-3m", "property": "magnetic ground state among collinear orders", "method": {"name": "r²SCAN", "program": "dft", "known_error": "On metals of V to Ni other than oxides and halides in our tests, it told rightly whether a magnet has a net moment or is an antiferromagnet in 82 of 96, made strong magnets' net moments 14% too large on average, and gave moments to 13 of 22 that have no magnetic order. Its competing phases and elements may have used any of our builds. Put on one zero, their energies agreed within 0.13 meV per atom in nine of ten, but about one magnetic run in fifty ended in another state."}, "notes": ["The moments are spins alone, and a site's is that within a sphere whose radius is about 0.4 of its atom's shortest bond.", "A label such as Ni1 counts that element's sites, in the structure's order.", "Moments that are too large can reverse the polarisation's sign, as they do in iron.", "In our tests r²SCAN made most magnetic metals' net moments too large, a few by over half. A weak moment can be several times too large, and even a large one may not be real."], "caution": "Some of these results are doubtful; see the notes after them.", "values": {"magnetic_order": "ferromagnetic", "kind_of_order_is_decided_in_this_method": true, "net_moment_μB_per_formula_unit": 6.85, "magnetisation_T": 0.31, "site_moments_μB": {"Sr": -0.05, "Mg": -0.03, "Ni1": 0.51, "Ni2": 0.59, "Ni3": 0.52}, "spin_polarisation_at_fermi_level_percent": -67, "list_of_orders": [{"order": "parallel spins", "energy_meV_per_magnetic_atom": 0}, {"order": "spins opposed in half of the Ni1–Ni2 pairs at 2.40 Å and all of the Ni3–Ni3 pairs at 3.83 Å (0.2 to 0.5 μB on Ni)", "energy_meV_per_magnetic_atom": 27}, {"order": "spins opposed in all of the Ni3–Ni3 pairs at 3.83 Å (0.5 μB on only 3/5 of the Ni)", "energy_meV_per_magnetic_atom": 28}]}, "structure": {"cell": {"a": 8.486, "c": 12.206}, "sites": [["Sr", "6c", 0, 0, 0.3522], ["Mg", "6c", 0, 0, 0.1046], ["Ni", "9d", 0.5, 0, 0.5], ["Ni", "18f", 0.2911, 0, 0], ["Ni", "18h", 0.1644, 0.8356, 0.1766]], "relaxed_in": "r²SCAN", "starting_structure": "a calculated one from the Alexandria database"}, "ground_state": {"method": "r²SCAN", "program": "dft", "energy_above_hull_meV_per_atom": 56}, "notes_on_the_results": {"notes": ["By their coarse meshes of k-points, the list's energies can be several meV off.", "The polarisation is averaged over about 0.1 eV, and is negative since it favours the minority spin.", "This is the lowest state found from 13 collinear starts. The list's distances and energies, per Ni, are from rougher runs with fewer k-points, on the structure relaxed from parallel spins. With the two compared states relaxed and with the full k-points, the best other state lies 26 meV per Ni higher. The list leaves out further states, from +29 up."]}}